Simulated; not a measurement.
{"formula": "RbSrCdBr5", "space_group": "C2/c", "property": "Bader charges", "method": {"name": "r²SCAN+rVV10, with Bader's analysis of the density", "program": "our DFT code", "known_error": "In our tests on over 100 crystals, our DFT code's and VASP's mean charges of an element differed by 0.01 e in the median, and by about 0.3 e at most, in perchlorates, where our DFT code's match a calculation with all the electrons."}, "notes": ["Sites are numbered by element in the order of the structure's list, and are given only where an element's atoms differ by 0.05 e or more.", "A Bader charge is not an oxidation state: in a salt it's usually smaller, and in an alloy it also counts how the atoms share the space.", "Our own script averages the atoms' charges, and gives any maximum of the density on a bond between two like atoms of a non-metal or metalloid to those atoms.", "The remaining notes are on the crystal's structure and ground state.", "The gap of a halide in r²SCAN+rVV10 is typically 25 to 35% too narrow, by our tests."], "structure": {"cell": {"a": 9.601, "b": 13.049, "c": 10.466, "beta": 112.29}, "sites": [["Rb", "4e", 0, 0.3541, 0.25], ["Sr", "4a", 0, 0, 0], ["Cd", "4e", 0, 0.6816, 0.25], ["Br", "4e", 0, 0.0994, 0.25], ["Br", "8f", 0.1302, 0.2099, 0.6191], ["Br", "8f", 0.1748, 0.4344, 0.9528]], "relaxed_in": "r²SCAN+rVV10", "starting_structure": "a calculated one from the Alexandria database"}, "values": {"mean_charges_e": {"Rb": 0.87, "Sr": 1.59, "Cd": 1.04, "Br": -0.7}, "charges_of_unlike_sites_e": {"Br1": -0.8, "Br2": -0.67, "Br3": -0.68}, "mean_basin_volumes_Å3": {"Rb": 30.4, "Sr": 19.6, "Cd": 21.5, "Br": 44.8}}, "ground_state": {"method": "r²SCAN+rVV10", "program": "our DFT code", "energy_above_hull_meV_per_atom": 80, "magnetic_order": "none"}, "notes_on_the_results": {"notes": ["The basins leave out 3% of the cell, where the density is under 0.001 electrons per bohr³."]}, "run_times": {"this_property": ["Our DFT code, r²SCAN+rVV10 single point with Bader charges (16 atoms, 84 k-points): 24 s on 16 vCPUs (Intel Xeon)."]}}